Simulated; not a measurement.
{"series": "C in conducting borides, oxides and phosphides, between the sites", "what_changes": "the host", "about": "These values are gathered from the members' own records, and the series may have further members that aren't given here. A pair of members is compared in the methods that have both. The methods disagree on it if two put it in opposite orders, each by more than any stated margin, and it's otherwise too close to tell if one is within that margin. Signs are counted likewise. A percentage is null where the mean size is within the margin. Agreement between methods doesn't show that they're right.", "quantities": [{"quantity": "the static solution energy from the guest's element, in eV", "methods_and_checks": ["The guest's element is taken as diamond, which is not its standard state. Calculated in VASP, in an ideal crystal, at r²SCAN's structures, which began from learned potentials' searches. The other methods are single points. We found no sound measurement for this sort of guest and host, so these values are unchecked."], "members": [{"member": "TiB₂", "r²SCAN": 6.2, "r²SCAN+rVV10": 6.27, "PBEsol": 6.01, "RPBE": 5.9}, {"member": "ZrB₂", "r²SCAN": 4.49, "r²SCAN+rVV10": 4.55, "PBEsol": 4.57, "RPBE": 4.35}, {"member": "NbB₂", "note": "Its own record lists a doubt.", "r²SCAN": 5.52, "r²SCAN+rVV10": 5.57, "PBEsol": 5.59, "RPBE": 5.3}, {"member": "MoP", "r²SCAN": 3.93, "r²SCAN+rVV10": 3.94, "PBEsol": 3.82, "RPBE": 3.69}, {"member": "RuO₂", "note": "Its own record lists a doubt.", "r²SCAN": 2.56, "r²SCAN+rVV10": 2.66, "PBEsol": 3.01, "RPBE": 2.68}, {"member": "HfB₂", "r²SCAN": 5.28, "r²SCAN+rVV10": 5.35, "PBEsol": 5.3, "RPBE": 5.02}, {"member": "TaB₂", "note": "Its own record lists a doubt.", "r²SCAN": 5.63, "r²SCAN+rVV10": 5.68, "PBEsol": 5.71, "RPBE": 5.3}, {"member": "IrO₂", "r²SCAN": 3.93, "r²SCAN+rVV10": 3.94, "PBEsol": 3.8, "RPBE": 3.57}], "agreement": {"margin": 0.03, "all methods": {"on_each_member's_sign": {"agree": 8, "disagree": 0}, "on_each_pair's_order": {"agree": 26, "disagree": 0, "too_close_to_tell": 2}}, "r²SCAN+rVV10 against r²SCAN": {"on_each_member's_sign": {"agree": 8, "disagree": 0}, "on_each_pair's_order": {"agree": 27, "disagree": 0, "too_close_to_tell": 1}, "mean_difference": 0.0525, "mean_absolute_difference_as_percent_of_the_mean_size": 1.1, "mean_absolute_difference_in_changes_between_members_as_percent_of_their_mean_size": 2.5}, "PBEsol against r²SCAN": {"on_each_member's_sign": {"agree": 8, "disagree": 0}, "on_each_pair's_order": {"agree": 27, "disagree": 0, "too_close_to_tell": 1}, "mean_difference": 0.0337, "mean_absolute_difference_as_percent_of_the_mean_size": 3.0, "mean_absolute_difference_in_changes_between_members_as_percent_of_their_mean_size": 15.6}, "RPBE against r²SCAN": {"on_each_member's_sign": {"agree": 8, "disagree": 0}, "on_each_pair's_order": {"agree": 26, "disagree": 0, "too_close_to_tell": 2}, "mean_difference": -0.216, "mean_absolute_difference_as_percent_of_the_mean_size": 5.2, "mean_absolute_difference_in_changes_between_members_as_percent_of_their_mean_size": 11.6}}}, {"quantity": "the static migration barrier in the easiest direction, in eV", "methods_and_checks": ["Calculated in VASP, in an ideal crystal, at r²SCAN's structures, which began from learned potentials' searches. The other methods are single points. A check against measurements of B, C, N or O in compounds had too few cases for a verdict."], "members": [{"member": "TiB₂", "note": "With vacancies in equilibrium, r²SCAN has at most about 10^-35 of the guests as interstitials at 400 °C. Its own record lists a doubt.", "r²SCAN": 0.17, "r²SCAN+rVV10": 0.13, "PBEsol": 0.11, "RPBE": 0.11}, {"member": "ZrB₂", "note": "With vacancies in equilibrium, r²SCAN has at most about 10^-21 of the guests as interstitials at 400 °C.", "r²SCAN": 1.3, "r²SCAN+rVV10": 1.29, "PBEsol": 1.19, "RPBE": 1.19}, {"member": "NbB₂", "note": "With vacancies in equilibrium, r²SCAN has at most about 10^-22 of the guests as interstitials at 400 °C. Its own record lists a doubt.", "r²SCAN": 0.85, "r²SCAN+rVV10": 0.85, "PBEsol": 0.95, "RPBE": 0.83}, {"member": "MoP", "note": "With vacancies in equilibrium, r²SCAN has at most about 10^-12 of the guests as interstitials at 400 °C.", "r²SCAN": 1.07, "r²SCAN+rVV10": 1.12, "PBEsol": 1.25, "RPBE": 1.07}, {"member": "RuO₂", "note": "With vacancies in equilibrium, r²SCAN has at most about 10^-3 of the guests as interstitials at 400 °C. Its own record lists a doubt.", "r²SCAN": 1.03, "r²SCAN+rVV10": 1.04, "PBEsol": 0.92, "RPBE": 0.86}, {"member": "HfB₂", "note": "With vacancies in equilibrium, r²SCAN has at most about 10^-24 of the guests as interstitials at 400 °C.", "r²SCAN": 1.35, "r²SCAN+rVV10": 1.33, "PBEsol": 1.26, "RPBE": 1.29}, {"member": "TaB₂", "note": "With vacancies in equilibrium, r²SCAN has at most about 10^-22 of the guests as interstitials at 400 °C. Its own record lists a doubt.", "r²SCAN": 0.63, "r²SCAN+rVV10": 0.64, "PBEsol": 0.77, "RPBE": 0.62}, {"member": "IrO₂", "note": "With vacancies in equilibrium, r²SCAN has at most about 10^-11 of the guests as interstitials at 400 °C.", "r²SCAN": 1.74, "r²SCAN+rVV10": 1.81, "PBEsol": 2.06, "RPBE": 1.88}], "agreement": {"margin": 0.03, "all methods": {"on_each_member's_sign": {"agree": 8, "disagree": 0}, "on_each_pair's_order": {"agree": 25, "disagree": 1, "too_close_to_tell": 2}}, "r²SCAN+rVV10 against r²SCAN": {"on_each_member's_sign": {"agree": 8, "disagree": 0}, "on_each_pair's_order": {"agree": 28, "disagree": 0}, "mean_difference": 0.00875, "mean_absolute_difference_as_percent_of_the_mean_size": 2.6, "mean_absolute_difference_in_changes_between_members_as_percent_of_their_mean_size": 7.4}, "PBEsol against r²SCAN": {"on_each_member's_sign": {"agree": 8, "disagree": 0}, "on_each_pair's_order": {"agree": 25, "disagree": 1, "too_close_to_tell": 2}, "mean_difference": 0.0462, "mean_absolute_difference_as_percent_of_the_mean_size": 13.6, "mean_absolute_difference_in_changes_between_members_as_percent_of_their_mean_size": 33.2}, "RPBE against r²SCAN": {"on_each_member's_sign": {"agree": 8, "disagree": 0}, "on_each_pair's_order": {"agree": 27, "disagree": 0, "too_close_to_tell": 1}, "mean_difference": -0.0363, "mean_absolute_difference_as_percent_of_the_mean_size": 7.0, "mean_absolute_difference_in_changes_between_members_as_percent_of_their_mean_size": 18.2}}}, {"quantity": "log₁₀ of a lone interstitial's diffusivity in m²/s, in the fastest direction at 400 °C, by transition-state theory with the guest's own vibrations", "methods_and_checks": ["Calculated in VASP, in an ideal crystal, at r²SCAN's structures, which began from learned potentials' searches. The other methods are single points. A check against measurements of B, C, N or O in compounds had too few cases for a verdict."], "members": [{"member": "TiB₂", "note": "With vacancies in equilibrium, r²SCAN has at most about 10^-35 of the guests as interstitials at 400 °C. Its own record lists a doubt.", "r²SCAN": -8.4, "r²SCAN+rVV10": -8.3, "PBEsol": -8.4, "RPBE": -8.2}, {"member": "ZrB₂", "note": "With vacancies in equilibrium, r²SCAN has at most about 10^-21 of the guests as interstitials at 400 °C.", "r²SCAN": -15.8, "r²SCAN+rVV10": -15.7, "PBEsol": -15.0, "RPBE": -15.1}, {"member": "NbB₂", "note": "With vacancies in equilibrium, r²SCAN has at most about 10^-22 of the guests as interstitials at 400 °C. Its own record lists a doubt.", "r²SCAN": -12.9, "r²SCAN+rVV10": -12.9, "PBEsol": -12.9, "RPBE": -12.6}, {"member": "MoP", "note": "With vacancies in equilibrium, r²SCAN has at most about 10^-12 of the guests as interstitials at 400 °C.", "r²SCAN": -14.7, "r²SCAN+rVV10": -14.9, "PBEsol": -15.9, "RPBE": -14.6}, {"member": "RuO₂", "note": "With vacancies in equilibrium, r²SCAN has at most about 10^-3 of the guests as interstitials at 400 °C. Its own record lists a doubt.", "r²SCAN": -14.5, "r²SCAN+rVV10": -14.7, "PBEsol": -13.8, "RPBE": -13.4}, {"member": "HfB₂", "note": "With vacancies in equilibrium, r²SCAN has at most about 10^-24 of the guests as interstitials at 400 °C.", "r²SCAN": -16.2, "r²SCAN+rVV10": -16.1, "PBEsol": -15.6, "RPBE": -15.8}, {"member": "TaB₂", "note": "With vacancies in equilibrium, r²SCAN has at most about 10^-22 of the guests as interstitials at 400 °C. Its own record lists a doubt.", "r²SCAN": -11.3, "r²SCAN+rVV10": -11.4, "PBEsol": -11.5, "RPBE": -11.2}, {"member": "IrO₂", "note": "With vacancies in equilibrium, r²SCAN has at most about 10^-11 of the guests as interstitials at 400 °C.", "r²SCAN": -19.5, "r²SCAN+rVV10": -20.0, "PBEsol": -21.9, "RPBE": -20.3}], "agreement": {"margin": 0.3, "all methods": {"on_each_member's_sign": {"agree": 8, "disagree": 0}, "on_each_pair's_order": {"agree": 25, "disagree": 1, "too_close_to_tell": 2}}, "r²SCAN+rVV10 against r²SCAN": {"on_each_member's_sign": {"agree": 8, "disagree": 0}, "on_each_pair's_order": {"agree": 27, "disagree": 0, "too_close_to_tell": 1}, "mean_difference": -0.0875, "mean_absolute_difference_as_percent_of_the_mean_size": 1.1, "mean_absolute_difference_in_changes_between_members_as_percent_of_their_mean_size": 6.0}, "PBEsol against r²SCAN": {"on_each_member's_sign": {"agree": 8, "disagree": 0}, "on_each_pair's_order": {"agree": 25, "disagree": 1, "too_close_to_tell": 2}, "mean_difference": -0.212, "mean_absolute_difference_as_percent_of_the_mean_size": 5.2, "mean_absolute_difference_in_changes_between_members_as_percent_of_their_mean_size": 30.9}, "RPBE against r²SCAN": {"on_each_member's_sign": {"agree": 8, "disagree": 0}, "on_each_pair's_order": {"agree": 27, "disagree": 0, "too_close_to_tell": 1}, "mean_difference": 0.263, "mean_absolute_difference_as_percent_of_the_mean_size": 3.3, "mean_absolute_difference_in_changes_between_members_as_percent_of_their_mean_size": 15.6}}}]}